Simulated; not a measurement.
{"formula": "BiCu3Cr4O12", "space_group": "Im-3", "property": "electric field gradients and quadrupole couplings", "method": {"name": "r²SCAN+U (U = 3 eV on Cu and 1 eV on Cr)", "program": "dft", "known_error": "In our tests on 74 crystals, none a known magnet or with a U, 83 quadrupole couplings lay typically 10% from the measured ones, but small ones can be far off, and in four salts with nearly degenerate d orbitals Fe's Mössbauer splittings were mostly 1.6 to 3 times too large."}, "notes": ["The gradients are for atoms at rest. Vzz is the tensor's principal value of largest size. A coupling is the size of eQVzz/h, for the isotope's tabulated quadrupole moment Q (Stone, IAEA, INDC(NDS)-0833, 2021).", "Spin–orbit coupling is left out, which can move the gradients at and beside Bi. In our tests it moved some heavy elements' by next to nothing, and Bi's in Bi₂Se₃ by over half.", "The gradients are those of the magnetic state, whose order, uneven filling of the orbitals or slight distortion can give a site a gradient or an asymmetry that the structure's symmetry forbids. Where it makes a site's atoms differ, the largest is given. An NQR line leaves out the hyperfine field of that order, which would split it.", "The remaining notes are on the crystal's structure and ground state.", "r²SCAN+U can choose the wrong magnetic order, or give one to a crystal that really has none."], "caution": "Some of these results are doubtful; see the notes after them.", "values": {"sites": {"Bi": {"Vzz_1e21_V_per_m2": 0.0}, "Cu": {"Vzz_1e21_V_per_m2": -8.77, "asymmetry": 0.22, "Vzz_axis": "along ⟨100⟩", "isotope": "63Cu", "quadrupole_coupling_size_MHz": 46.7, "highest_NQR_line_MHz": 23.5}, "Cr": {"Vzz_1e21_V_per_m2": 4.59, "asymmetry": 0.0, "isotope": "53Cr", "quadrupole_coupling_size_MHz": 16.7, "highest_NQR_line_MHz": 8.33}, "O": {"Vzz_1e21_V_per_m2": -2.75, "asymmetry": 0.78, "isotope": "17O", "quadrupole_coupling_size_MHz": 1.7, "highest_NQR_line_MHz": 0.466}}}, "structure": {"cell": {"a": 7.305}, "sites": [["Bi", "2a", 0, 0, 0], ["Cu", "6b", 0, 0.5, 0.5], ["Cr", "8c", 0.25, 0.25, 0.25], ["O", "24g", 0, 0.1804, 0.3015]], "relaxed_in": "r²SCAN+U (U = 3 eV on Cu and 1 eV on Cr)", "starting_structure": "a calculated one from the Alexandria database"}, "ground_state": {"method": "r²SCAN+U", "program": "dft", "energy_above_hull_meV_per_atom": 32, "magnetic_order": "ferrimagnetic"}, "notes_on_the_results": {"notes": ["By Löwdin's projections, Cu's d orbitals hold 9.32 electrons, and dxy + dx²−y² − (dxz + dyz)/2 − dz² is −0.59, with z along the axis of Vzz. These counts move charge from anions to cations, so they compare only between sites with like neighbours, and to about 0.03 electron. A positive imbalance makes Vzz more positive, but uneven p orbitals, which aren't counted, often outweigh it.", "At Cr and O, a coarser mesh of k-points may change the gradient by up to a quarter, or by 0.04 × 10²¹ V/m² where it is small.", "The remaining notes are on the crystal's structure and ground state.", "The electrons with a U may settle in several states, and this is the lowest that a search found in this cell.", "The ground state's Fermi level lies about 0.9 eV below a gap of about 1.0 eV, with 3 holes between them for every 20 atoms.", "The crystal comes out as a metal with its U, which suits insulators: a U favours moments, and an order of charges or orbitals that would open a gap can be missed."]}, "run_times": {"this_property": ["r²SCAN+U single point with electric field gradients, 2 runs (20 atoms, spin-polarised): 20 s (8×8×8 k-mesh) and 29 s (10×10×10 k-mesh) on 16 vCPUs (AMD EPYC).", "r²SCAN+U single point (20 atoms, 8×8×8 k-mesh, spin-polarised): 22 s on 16 vCPUs (AMD EPYC).", "Together these used 19 vCPU-minutes."]}}